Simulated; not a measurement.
{"formula": "Fr3Fe2Br8", "space_group": "Cm", "property": "band gap", "method": {"name": "HSE06, without phonons or spin–orbit coupling, but for the values that name the coupling", "program": "dft", "known_error": "In our tests on 44 magnetic insulators of 3d metals, HSE06 missed the measured gap, mostly an edge of absorption, by 0.7 eV on average, and was usually too wide."}, "notes": ["HSE06 can hold up moments and open a false gap in a compound that is really a metal, as many with one d electron or a mixed valence are.", "That is with the moments along c, and is only an estimate, since a magnet's band edges may be other states in the two methods.", "Coordinates of k are in the reciprocal axes of the conventional cell.", "The remaining notes are on the crystal's structure and ground state.", "Nearly all the compounds of Fr from which the hull is built are copies of like elements' compounds, so a missing competing phase is likelier than usual.", "r²SCAN+U+rVV10 can choose the wrong magnetic order, or give one to a crystal that really has none.", "With a U, an order of the d orbitals can distort a crystal far more than it really does."], "caution": "The crystal's structure or ground state is in some doubt; see the notes after the results.", "values": {"band_gap_eV": 0.98, "gap_type": "direct", "valence_top_at": "zone-boundary point k = (1, 0, −0.5)", "conduction_bottom_at": "zone-boundary point k = (1, 0, −0.5)", "least_direct_gap_eV": 0.98, "band_gap_with_spin_orbit_eV": 0.98, "sizes_of_the_largest_moments_within_atomic_spheres_μB": {"Fe": 3.93, "Br": 0.14}}, "structure": {"cell": {"a": 13.268, "b": 7.6, "c": 10.796, "beta": 113.15}, "sites": [["Fr", "2a", 0, 0, 0], ["Fr", "2a", 0.1832, 0, 0.5991], ["Fr", "2a", 0.4104, 0, 0.2486], ["Fe", "2a", 0.6187, 0, 0.844], ["Fe", "2a", 0.7951, 0, 0.3945], ["Br", "2a", 0.4686, 0, 0.9088], ["Br", "2a", 0.5627, 0, 0.6096], ["Br", "2a", 0.8986, 0, 0.6389], ["Br", "2a", 0.9298, 0, 0.2909], ["Br", "4b", 0.1758, 0.2463, 0.3025], ["Br", "4b", 0.2267, 0.2476, 0.9303]], "relaxed_in": "r²SCAN+U+rVV10 (U = 2.5 eV on Fe)", "starting_structure": "a guess, made by putting other elements into another crystal's structure, with its cell estimated from like compounds, by learned potentials and a fit to DFT's volumes"}, "ground_state": {"method": "r²SCAN+U+rVV10", "program": "dft", "energy_above_hull_meV_per_atom": 41, "band_gap_eV": 0.32, "band_gap_with_spin_orbit_eV": 0.33, "magnetic_order": "ferromagnetic", "kind_of_order_is_decided_in_this_method": false}, "notes_on_the_results": {"notes": ["Both edges belong to the minority spin.", "Spin–orbit coupling doesn't change the gap in r²SCAN+U+rVV10 on this structure, and so is taken not to change HSE06's.", "The coupling changes the ground state's gap by at most a third, and on average narrows its direct gaps by under a third of the least one, so the bands are taken not to be inverted by it.", "The remaining notes are on the crystal's structure and ground state.", "The crystal's relaxation began in space group R-3m with 13 atoms in the primitive cell, and didn't keep that symmetry.", "The magnetic order is undecided, since the lowest states are too close to rank with confidence."]}, "run_times": {"this_property": ["HSE06 single point with band energies, 2 runs (13 atoms, 15 k-points, bands at 5 k-points, spin-polarised): 33 to 64 s each on 32 vCPUs (Intel Xeon).", "PBEsol+U single point, 2 runs (13 atoms, 9 k-points, spin-polarised): 36 to 46 s each on 4 vCPUs (Intel Xeon).", "PBEsol+U search for the lowest filling of the orbitals (13 atoms, 9 k-points, spin-polarised, light settings): 4.4 min on 4 vCPUs (Intel Xeon).", "Together these used 75 vCPU-minutes."]}}